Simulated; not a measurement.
{"formula": "Tl3AsSe3", "space_group": "R3m", "property": "relaxed structure and ground state", "method": {"name": "MS2", "program": "VASP 6.6.1", "in_general": "The crystal is relaxed with density functional theory in VASP, a plane-wave PAW code, using MS2, a meta-GGA functional, with spin. DFT starts from a learned potential's guess (PET-MAD or PET-OMat) where that lies near the starting structure, and from the starting structure too where the guess goes far. A few collinear magnetic orders are tried wherever a moment survives, and the relaxation keeps the starting symmetry unless such an order lowers it. All this is at 0 K, for perfectly ordered crystals, without zero-point energy, spin–orbit coupling, a Hubbard U or long-range dispersion forces. VASP gives the energies, forces and stresses, and our own optimiser moves the atoms and the cell, with the stress corrected for the finite cutoff. In our tests, runs on one structure settled in states up to 0.17 eV per atom apart, and volumes were up to 8% too small.", "caveats": ["Spin–orbit coupling, which is left out, may narrow or close this gap. In our tests on 202 insulators with thallium, pooled over methods from PBE and r²SCAN to hybrids and G₀W₀, it took 0.15 eV off the gap in the median, and up to 1.0."]}, "structure": {"cell": {"a": 9.887, "c": 7.117}, "sites": [["Tl", "9b", 0.1286, 0.8714, 0], ["As", "3a", 0, 0, 0.593], ["Se", "9b", 0.1252, 0.8748, 0.4443]], "relaxed_in": "MS2", "starting_structure": "a calculated one from the Materials Project", "before_relaxation": {"space_group": "R3m", "cell": {"a": 10.11, "c": 7.133}, "sites": [["Tl", "9b", 0.1321, 0.8679, 0], ["As", "3a", 0, 0, 0.5914], ["Se", "9b", 0.1235, 0.8765, 0.4455]]}}, "values": {"volume_Å3_per_atom": 28.69, "density_g_per_cm3": 7.65, "formation_energy_eV_per_atom": -0.278, "band_gap_eV": 0.66, "least_direct_gap_eV": 0.66, "magnetic_order": "none"}, "notes_on_the_results": {"notes": ["Relaxed Tl₃AsSe₃: space group R3m, 7 atoms in the primitive cell, 28.69 Å³ per atom, 7.65 g/cm³", "Neighbours: Tl has 5 Se (3 at 3.16 and 2 at 3.49 Å) [1 more Se at 3.95 Å]. As has 3 Se at 2.39 Å [AsSe₃ trigonal pyramid]. Se has 1 As at 2.39 Å and 5 Tl (3 at 3.16 and 2 at 3.49 Å). The shortest Tl–As distance is 3.64 Å and Tl–Tl 3.82 Å.", "Formation energy: −0.278 eV per atom, from hcp Tl (space group P6_3/mmc), grey As (space group R-3m) and trigonal Se (space group P3_121).", "Magnetism: no moments survive from a start with parallel spins.", "Band gap (MS2): 0.66 eV, direct, at the zone-boundary point k = (0, 1, 0.5). Spin–orbit coupling, which is left out, may narrow or close this gap. In our tests on 202 insulators with thallium, pooled over methods from PBE and r²SCAN to hybrids and G₀W₀, it took 0.15 eV off the gap in the median, and up to 1.0. Here k is in the reciprocal axes of the conventional cell."]}, "run_times": {"this_calculation": ["VASP, MS2 single point (7 atoms, 3×3×3 k-mesh, spin-polarised, light settings): 91 s on 4 vCPUs (AMD EPYC).", "The learned potential PET-OMat, finite-difference Hessian to precondition DFT's relaxation, 2 runs (7 atoms): 11 s each on 4 vCPUs (AMD EPYC).", "VASP, MS2 relaxation (7 atoms, 3×3×3 k-mesh, 6 steps): 7.0 min on 4 vCPUs (AMD EPYC).", "VASP, MS2 relaxation (7 atoms, 5×5×5 k-mesh, 5 steps): 4.7 min on 16 vCPUs (AMD EPYC).", "VASP, MS2 single point with band energies (7 atoms, 54 k-points, bands at 99 k-points): 10 min on 4 vCPUs (AMD EPYC).", "Together these used 2.5 vCPU-hours."]}}